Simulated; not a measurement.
{"formula": "In15GaBi4", "space_group": "P4/mmm", "property": "optical response and colour of a metal", "method": {"name": "r²SCAN+rVV10", "program": "dft", "known_error": "In our tests on 21 metals, its reflectance near 633 nm missed the measured one by 4 percentage points in the median, but by 19 to 28 in copper, TiN and AuAl₂, and in an earlier test by 38 in VN."}, "notes": ["The spectrum is that of independent particles, without local fields or spin–orbit coupling. The free electrons' damping isn't calculated, but taken as 0.1 eV. The transitions between bands are smeared by 0.1 eV, and their lifetimes, which would smooth peaks and dips, are left out.", "A reflectance is a flat surface's at normal incidence, and the colour is that of its mirror reflection in daylight. They and ε are means over polarisations. The film is free-standing and has that mean ε, and the sunlight is AM1.5G. The sphere is far smaller than the wavelength, and a value for a range is a mean over photon energy. The dip is the lowest clear local minimum from 390 to 750 nm, and its place is only rough.", "The lowest plasmon is taken as the first energy at which ε₁ rises through zero with an ε₂ under 2, or under 5 if that zero is sharp. The strongest peak of energy loss can lie far higher. Over 8 eV ε₁ often grazes zero, so the plasmon can be many eV wide, and another zero could have counted. Its energy hasn't been tested against measurement."], "values": {"unscreened_plasma_energy_of_free_electrons_eV": 6.5, "polarisation_of_plasmon_and_onset": "none, as they are those of the mean ε", "lowest_plasmon_eV": 11.3, "interband_onset_eV": null, "reflectance_percent": {"450 nm": 83, "550 nm": 82, "633 nm": 80, "650 nm": 81}, "permittivity_at_633_nm": {"ε1": -29, "ε2": 24}, "dip_in_reflectance": {"wavelength_nm": 610, "reflectance_percent": 80}, "interband_ε2": {"0.5 eV": 200, "0.75 eV": 98, "1 eV": 72, "1.25 eV": 49, "1.5 eV": 37, "2 eV": 24, "3 eV": 9.1, "5 eV": 1.6}, "plasmonic_quality_−ε1/ε2_at_633_nm": 1.2, "colour_CIELAB": {"L*": 92, "a*": -1, "b*": -1, "C*": 1}, "sunlight_absorbed_by_an_opaque_piece_percent": 15, "daylight_through_a_10_nm_film_percent": 12, "width_of_hyperbolic_range_eV": 0.0, "absorption_of_a_small_sphere_in_water_um2_per_um3": {"400 to 700 nm": 6.0, "700 to 1350 nm": 1.4}, "mean_interband_ε2_from_800_to_2500_nm": 79}, "structure": {"cell": {"a": 4.999, "c": 21.533}, "sites": [["In", "1a", 0, 0, 0], ["In", "2e", 0, 0.5, 0.5], ["In", "2g", 0, 0, 0.1971], ["In", "2g", 0, 0, 0.3985], ["In", "4i", 0, 0.5, 0.0898], ["In", "4i", 0, 0.5, 0.2951], ["Ga", "1c", 0.5, 0.5, 0], ["Bi", "2h", 0.5, 0.5, 0.1875], ["Bi", "2h", 0.5, 0.5, 0.3957]], "relaxed_in": "r²SCAN+rVV10", "starting_structure": "a calculated one from the Alexandria database"}, "ground_state": {"method": "r²SCAN+rVV10", "program": "dft", "energy_above_hull_meV_per_atom": 57, "magnetic_order": "none"}, "notes_on_the_results": {"notes": ["With the transitions between bands, the lowest plasmon lies at 11.30 eV, where the mean ε₁ rises through zero and ε₂, with the free electrons' part, is 0.19.", "The mean ε₂ of the transitions between bands is already over 1 at 0.3 eV, the lowest energy that is looked at, so no onset is given. A clear window, in which it stays under 1 just above the plasmon, is looked for only where the plasmon lies under 5 eV.", "At 633 nm, depending on the polarisation, it reflects 82% across c and 78% along c, a contrast of 4 points.", "The absorption of a small sphere of it in water has no strong, clear peak between 0.5 and 5 eV, but rises to 64 μm² per μm³ by 5 eV. The sphere's plasmon needs ε₁ near −3.5 and a small ε₂."]}, "run_times": {"this_property": ["r²SCAN+rVV10 single point with independent-particle optics (20 atoms, 128 k-points, 64-point k-mesh for the optics, 284 bands, k·p interpolation between the k-points): 78 s on 16 vCPUs (Intel Xeon)."]}}